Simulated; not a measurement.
{"formula": "Cs4HBrCl2", "space_group": "P2/m", "property": "relaxed structure and formation energy", "method": {"name": "r²SCAN+rVV10", "program": "dft"}, "notes": ["A learned potential took the relaxation's first steps, and DFT finished it. No distortion of lower symmetry was looked for, except any that an order of spins or orbitals brings, so the crystal may be unstable against one.", "The hull is built from a list of measured and predicted phases of these elements, in the same method. Most of those were relaxed by a learned potential and then loosely by DFT, which in a few left the potential's cell as it was.", "A label such as Cs1 counts that element's sites, in the structure's order.", "The formation energy is relative to bcc Cs, H₂ molecules, solid Br₂ and Cl₂ molecules.", "Our list of phases has no other structure of this formula, so none was compared.", "The gap in r²SCAN+rVV10 is typically 20 to 30% too narrow, by our tests."], "structure": {"cell": {"a": 8.462, "b": 4.887, "c": 8.476, "beta": 109.42}, "sites": [["Cs", "2m", 0.2514, 0, 0.7655], ["Cs", "2n", 0.2434, 0.5, 0.2353], ["H", "1a", 0, 0, 0], ["Br", "1f", 0, 0.5, 0.5], ["Cl", "1e", 0.5, 0.5, 0], ["Cl", "1g", 0.5, 0, 0.5]], "relaxed_in": "r²SCAN+rVV10", "before_relaxation": {"source": "a calculated one from the Alexandria database", "space_group": "P2/m", "cell": {"a": 8.639, "b": 4.994, "c": 8.656, "beta": 109.4}, "sites": [["Cs", "2m", 0.2511, 0, 0.7637], ["Cs", "2n", 0.2449, 0.5, 0.2377], ["H", "1a", 0, 0, 0], ["Br", "1f", 0, 0.5, 0.5], ["Cl", "1e", 0.5, 0.5, 0], ["Cl", "1g", 0.5, 0, 0.5]]}}, "values": {"formation_energy_eV_per_atom": -1.709, "energy_above_hull_meV_per_atom": 52, "cohesive_energy_eV_per_atom": 2.9, "band_gap_eV": 3.52, "gap_is_direct": false, "least_direct_gap_eV": 3.6, "density_g_per_cm3": 3.43, "volume_Å3_per_atom": 41.32, "magnetic_order": "none", "dimensions_of_bonding": 3, "is_polar": false, "nearest_neighbours_Å": {"Cs–H": 3.36, "Cs–Cl": 3.4, "Cs–Br": 3.51}, "neighbours": {"Cs1": "1 H at 3.36 Å, 3 Cl (2 at 3.40 and 1 at 3.55 Å) and 2 Br at 3.52 Å [CsHCl₃Br₂ octahedron, uneven bonds]", "Cs2": "2 H at 3.39 Å, 3 Cl (1 at 3.40 and 2 at 3.53 Å) and 1 Br at 3.51 Å [CsH₂Cl₃Br octahedron, uneven bonds]", "H": "6 Cs (2 at 3.36 and 4 at 3.39 Å)", "Br": "6 Cs (2 at 3.51 and 4 at 3.52 Å)", "Cl1": "6 Cs at 3.40 Å", "Cl2": "6 Cs (4 at 3.53 and 2 at 3.55 Å)"}, "lowest_mixture_of_other_formulas": [{"formula": "CsCl", "space_group": "Pm-3m", "share_of_atoms": 0.5, "formation_energy_eV_per_atom": -2.341, "structure_is_from": "the Materials Project"}, {"formula": "CsBr", "space_group": "Pm-3m", "share_of_atoms": 0.25, "formation_energy_eV_per_atom": -2.06, "structure_is_from": "the Materials Project"}, {"formula": "CsH", "space_group": "Pm-3m", "share_of_atoms": 0.25, "formation_energy_eV_per_atom": -0.3, "structure_is_from": "the Materials Project"}], "energy_above_that_mixture_meV_per_atom": 52}, "notes_on_the_results": {"notes": ["The CsH in the mixture lies 7 meV per atom below a measured form, which is in space group Fm-3m (COD 9008622).", "No moments survive from a start with parallel spins.", "The band gap is indirect, from the zone-boundary point k = (0.5, 0.5, 0) to Γ. The least direct gap lies at the zone-boundary point k = (0.5, 0.5, −0.5). Here k is in the reciprocal axes of the conventional cell."], "on_the_method": {"known_error": "On compounds with a large volume per atom in our tests, it missed measured formation enthalpies by 0.06 eV per atom and volumes by 1.7% on average. Its competing phases and elements may have used any of our builds. Put on one zero, their energies agreed within 0.13 meV per atom in nine of ten, but about one magnetic run in fifty ended in another state."}}, "run_times": {"relaxation_and_ground_state": ["The learned potential PET-MAD, first guess at the structure, which DFT may not use (8 atoms): 10 s on 4 vCPUs (AMD EPYC).", "r²SCAN+rVV10 single point (8 atoms, 32 k-points, spin-polarised): 12 s on 4 vCPUs (Intel Xeon).", "r²SCAN+rVV10 relaxation, 2 runs (8 atoms): 6 s (32 k-points, 5 steps) and 6 s (120 k-points, 2 steps) on 16 vCPUs.", "r²SCAN+rVV10 single point with band energies (8 atoms, 32 k-points, bands at 69 k-points): 6 s on 16 vCPUs (Intel Xeon).", "r²SCAN+rVV10 single point with band energies (8 atoms, 32 k-points, bands at 46 k-points): 14 s on 4 vCPUs (Intel Xeon).", "Together these used 7.2 vCPU-minutes."]}}